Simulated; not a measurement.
{"what": "Modifying a surface, as before an etch: added O, on bare Cu(111)", "coverage": "1 O atom in the cell, which is 1.5 per nm², or 1/12 for each (1×1) cell of the unreconstructed face", "series": "The coverage changes, through 1, 3, 4, 6, 9, 12 and 18 in the cell.", "method": "Plane-wave PAW DFT in our DFT code, with a smooth cutoff centred on 570 eV, a shifted 4×4 mesh, a dipole correction, and Gaussian smearing of 0.2 eV, extrapolated to zero. Slabs and gases were relaxed in r²SCAN+rVV10. RPBE and rev-vdW-DF2 are single points on the r²SCAN+rVV10 structures and lattice, and of those only rev-vdW-DF2 has dispersion. The cell keeps the untreated lattice, so a modified layer can be strained. Energies have no zero-point, thermal or spin–orbit terms, and none is a barrier. Each slab's energy had a search for lower electronic states, spin-polarised ones included. Each gas is the lowest of a few shapes, in each functional's own lowest spin, which needn't be the measured ground state.", "starting_surface": "Cu₆₀, over 65.9 Å². The slab was cut from the bulk crystal, with 5 atomic layers. The lowest 2 are held at the bulk's places.", "search": "Basin hopping with short anneals, on the learned potentials PET-MAD-XS and PET-MAD-S (1.6), which have no spin, tried 6,009 structures, with the added atoms on the surface, in its bonds and beneath it. The lowest structures with other added elements were also tried here, first on a learned potential. The surface's own atoms could move, but none was added or lost. A structure didn't count if a molecule had come off, if two like added atoms had bonded, if one lay among the held atoms, or if it stood over 6 Å above the starting top. DFT calculated 6 of them and relaxed 2, with PET-MAD-S choosing the optimiser's steps. DFT ranked them without spin, apart from the few that had a search for lower states. The lowest in this cell needn't be the real surface's form, nor one that it can reach.", "known_errors": "This kind's check against measurements passed for structures, and missed for energies and levels. In r²SCAN+rVV10, 25 bond lengths of adatoms on metals, Si and Ge were off by a mean 1.3% (0.03 Å), and the commonest site was right in all 30 layers, though for I on Ni(100) the lowest structure was a rebuilt one, and not the measured overlayer. It overbound H, O, Cl and I on metals by a mean 12% of the bond to the free atom (0.41 eV in 14 cases, against a mark of 8%), and by 28% in the four with a halogen. On those 14, rev-vdW-DF2 erred by 12% and RPBE by 5%. They take the lowest calculated coverage, which can be below the measured one. In r²SCAN+rVV10, eight changes of a work function, ionisation energy or electron affinity were off by a mean 38% (0.51 eV, against a mark of 25%), and 11 of 12 measured signs were right. The largest error was 87% (2.6 eV), for O on diamond, where the search found a rebuilt layer that the real surface needn't have. Against nine measured enthalpies of reactions among main-group gases, the bare electronic energies were off by a mean 2% (0.16 eV) in r²SCAN+rVV10, 8% in RPBE, 5% in rev-vdW-DF2 and 2% in HSE06. Against four of tungsten's fluorides, which also lack spin–orbit coupling, r²SCAN+rVV10 overbound by a mean 7% (0.9 eV). Removal energies haven't been checked against measurements, and aren't etch rates. They can jump by several eV between coverages, with how well the hole heals. Of about 1,600 whose remaining atoms another calculation also reached, a fifth were over 10% lower with the rest in its lowest known form. RPBE's removal energies can be far below the others'. In one test each on Si, TiN and HfO₂, relaxing the slabs in RPBE at its own volume raised them by 1, 5 and 19% (up to 0.65 eV), which closed under a fifth of that difference. A second search, twice as hard and from another seed, ended over 0.05 eV a cell above or below the first in 3 of 78 plain overlayers, and in 33 of 76 rebuilt layers. Those 33 differed by a median 3% of the mean reaction energy (0.04 eV), and four by over 10%. On the same structures and one k-point, VASP differed from our DFT code by a mean 0.7% in both 173 reaction energies (0.01 eV) and 100 removal energies (0.03 eV).", "lowest_structure_in_r²SCAN+rVV10": "The added atoms lie on the surface, and break none of its back bonds.", "reaction_energies_eV (negative is downhill)": [{"reaction": "1/2 O₂(g) → O(surface)", "mean_from_the_starting_surface": {"r²SCAN+rVV10": -1.88, "RPBE": -1.15, "rev-vdW-DF2": -1.65}, "methods_on_its_sign": "they agree"}, {"reaction": "O(g) → O(surface)", "mean_from_the_starting_surface": {"r²SCAN+rVV10": -4.72, "RPBE": -4.04, "rev-vdW-DF2": -4.73}, "methods_on_its_sign": "they agree"}, {"reaction": "H₂O(g) → O(surface) + H₂(g)", "mean_from_the_starting_surface": {"r²SCAN+rVV10": 0.6, "RPBE": 1.21, "rev-vdW-DF2": 0.78}, "methods_on_its_sign": "they agree"}], "taking_off_an_atom": {"about": "The energy to take one atom of the surface into the gas, alone or with ligands from within 5 Å. PET-MAD-S ranked up to 12 unlike atoms that have enough within that reach, mostly with only their own and the nearest others, and DFT relaxed what the easiest of those left behind. That had no further search, so each value is an upper bound on its reaction's energy in this cell. A lone atom was taken from a modified site. Bonds and moves are net changes, since a like atom can drop into the hole. Only these products were tried.", "from_this_surface": [{"leaves_as": "Cu(g)", "its_unpaired_electrons_in_r²SCAN+rVV10": 1, "energy_eV": {"r²SCAN+rVV10": 5.35, "RPBE": 4.08, "rev-vdW-DF2": 4.65}, "methods_on_the_sign": "they agree", "bonds_cut": {"Cu–Cu": 9, "Cu–O": 1}, "net_bonds_gained_by_the_rest": {"Cu–O": 2}, "atoms_tried": 1, "largest_move_of_the_rest_Å": 1.42}, {"leaves_as": "CuO(g)", "its_unpaired_electrons_in_r²SCAN+rVV10": 1, "energy_eV": {"r²SCAN+rVV10": 6.44, "RPBE": 4.59, "rev-vdW-DF2": 5.65}, "methods_on_the_sign": "they agree", "bonds_cut": {"Cu–Cu": 9, "Cu–O": 3}, "its_ligands": "It had none of its 1 ligand, and took 1 from other atoms.", "atoms_tried": 3, "largest_move_of_the_rest_Å": 0.15}], "from_the_starting_surface": [{"leaves_as": "Cu(g)", "its_unpaired_electrons_in_r²SCAN+rVV10": 1, "energy_eV": {"r²SCAN+rVV10": 5.08, "RPBE": 3.77, "rev-vdW-DF2": 4.41}, "methods_on_the_sign": "they agree", "bonds_cut": {"Cu–Cu": 9}, "atoms_tried": 1, "largest_move_of_the_rest_Å": 0.04}]}, "the_modified_layer": {"about": "All in r²SCAN+rVV10, as means over each group. For the surface's own atoms, two numbers are the values before and after the modification. Bonds are judged by distance. A back bond joins two of the starting surface's atoms, other than H and terminal groups, and counts as broken once it's 25% longer or another atom has gone into it. ICOHP (more negative for a stronger covalent bond, and not a bond energy) and the bond order ICOBI come from our DFT code's own, still provisional projection, and compare only between bonds of the same elements. Bader's charges are left out where their basins are in doubt. Löwdin's depend on the projection, and show only trends.", "added_atoms": [{"atoms": "1 O, bonded to 3 Cu, in an fcc hollow", "height_over_those_Å": 1.07, "Bader_charge_e": -1.01, "Löwdin_charge_e": -1.01, "O–Cu": {"length_Å": 1.869, "ICOHP_eV": -2.5, "ICOBI": 0.3}}], "lowest_and_highest_added_atom_over_the_starting_top_Å": [1.15, 1.15], "mean_distance_to_the_nearest_like_added_atom_Å": {"O": 8.72}, "the_surface's_atoms": [{"atoms": "3 Cu, bonded to 1 O of the added atoms", "rise_Å": 0.08, "Bader_charge_e": [-0.03, 0.26], "change_of_Löwdin_charge_e": 0.27, "back_bonds_an_atom": {"before": 9.0, "kept": 9.0}, "kept_back_bonds": {"to": "Cu", "length_Å": [2.513, 2.557], "ICOHP_eV": [-0.86, -0.72], "ICOBI": [0.123, 0.105]}}], "broken_back_bonds_in_the_cell": 0}, "levels_eV": {"work_function_before_and_after": {"r²SCAN+rVV10": [4.95, 5.24], "RPBE": [4.66, 4.94], "rev-vdW-DF2": [5.06, 5.36]}, "its_change": {"r²SCAN+rVV10": 0.29, "RPBE": 0.28, "rev-vdW-DF2": 0.3}}, "other_structures": {"others_that_r²SCAN+rVV10_relaxed_to_within_0.01_to_0.2_eV_a_cell": 1, "some_with_other_sites_or_bonds (which needn't be the next lowest)": [{"r²SCAN+rVV10_energy_above_this_one_eV_a_cell": 0.13, "added_atoms": "1 O bonded to 3 Cu. Broken bonds of the surface's own: 20. New ones: 20."}]}, "structure": {"about": "Relaxed in r²SCAN+rVV10, in Cartesian Å, and without its 36 deepest atoms.", "cell": [[8.721, 0.0, 0.0], [-4.36, 7.553, 0.0], [0.0, 0.0, 28.0]], "added": ["O 0.00 2.51 11.35"], "others": ["Cu 7.95 1.18 10.28", "Cu 1.53 2.51 10.28", "Cu -0.77 3.84 10.28", "Cu 3.63 6.27 10.17", "Cu 1.43 7.54 10.17", "Cu -0.73 6.31 10.17", "Cu 3.65 3.78 10.17", "Cu 5.79 5.04 10.17", "Cu 3.65 1.25 10.17", "Cu 1.47 5.06 10.16", "Cu -2.89 7.52 10.16", "Cu 5.78 2.51 10.16", "Cu 7.27 0.01 8.18", "Cu -1.45 5.01 8.18", "Cu 2.88 2.51 8.18", "Cu 0.72 3.76 8.17", "Cu 7.27 2.51 8.17", "Cu 0.72 1.26 8.17", "Cu 0.72 6.28 8.14", "Cu 2.90 5.02 8.14", "Cu 5.08 6.29 8.14", "Cu 5.09 1.25 8.14", "Cu -1.46 7.55 8.14", "Cu 5.09 3.77 8.14"]}, "run_times": ["r²SCAN+rVV10 relaxation of the starting surface in our DFT code, with other functionals' single points (60 atoms): 831 s on 16 vCPUs (AMD EPYC).", "r²SCAN+rVV10 relaxations of a gas in our DFT code, with other functionals' single points, 6 runs (1 to 3 atoms): 29 to 800 s each on 8 vCPUs (AMD EPYC).", "relaxations with the treatment undone, on the learned potential PET-MAD-S (1.6): 35 s on 32 vCPUs (AMD EPYC).", "r²SCAN+rVV10 relaxations of the surfaces that products leave behind, in our DFT code, with other functionals' single points, 2 runs (59 atoms): 465 to 901 s each on 32 vCPUs (AMD EPYC).", "basin hopping on the learned potentials PET-MAD-XS and PET-MAD-S (1.6), 2 runs (61 atoms): 586 to 968 s each on 16 vCPUs (AMD EPYC, Intel Xeon).", "r²SCAN+rVV10 relaxations of a coverage's candidates in our DFT code, with other functionals' single points (61 atoms): 1,131 s on 32 vCPUs (AMD EPYC).", "relaxations with a learned potential, and not DFT (61 atoms): 1 s on one shared H100."]}